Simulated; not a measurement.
{"formula": "Hg2MoO3(SeO3)", "space_group": "Pbcm", "property": "refractive index and optical absorption", "method": {"name": "r²SCAN by independent particles, moved to HSE06's gap, without excitons, local fields, phonons or spin–orbit coupling", "program": "dft", "known_error": "In our tests on 54 crystals with direct gaps over 1.2 eV, it missed the refractive index measured below the gap by 3% on average, while Abbe numbers were about a quarter too high, and absorption near the edge was often only half the measured."}, "notes": ["If p, d or f levels of Hg form a band edge, spin–orbit coupling mixes them, which can brighten a weak or forbidden transition, though not one that parity forbids.", "The onsets share the error of HSE06's gap. In our tests on 25 oxides of early transition metals to which it gave 2 to 4 eV, HSE06 missed the measured gap, mostly an edge of absorption, by 0.4 eV on average, and was usually too wide.", "Coordinates of k are in the reciprocal axes of the conventional cell.", "The remaining notes are on the crystal's structure and ground state.", "The gap in r²SCAN is typically 20 to 30% too narrow, by our tests."], "structure": {"cell": {"a": 6.549, "b": 13.422, "c": 7.183}, "sites": [["Hg", "4d", 0.0434, 0.0193, 0.25], ["Hg", "4d", 0.4197, 0.0699, 0.25], ["Mo", "4c", 0.769, 0.25, 0], ["Se", "4d", 0.3464, 0.3495, 0.25], ["O", "4d", 0.2786, 0.4743, 0.25], ["O", "4d", 0.2999, 0.7039, 0.25], ["O", "8e", 0.0658, 0.6545, 0.5524], ["O", "8e", 0.4912, 0.6474, 0.5649]], "relaxed_in": "r²SCAN", "starting_structure": "a calculated one from the Materials Cloud three-dimensional crystals database, as copied in the data set Massive Atomic Diversity"}, "values": {"refractive_index_at_long_wavelengths": 2.29, "electronic_permittivity": 5.24, "refractive_index_at_589_nm": 2.43, "refractive_index_at_589_nm_by_polarisation": {"along a": 2.6, "along b": 2.38, "along c": 2.31}, "birefringence_at_long_wavelengths": 0.197, "birefringence_at_589_nm": 0.293, "abbe_number": 10, "onset_of_direct_absorption_at_1_per_μm_eV": 3.16, "onset_above_band_gap_eV": 0.09, "onset_of_direct_absorption_at_10_per_μm_eV": 3.22, "direct_absorption_at_589_nm_per_μm": 0, "efficiency_of_an_ideal_solar_cell_0.5_μm_thick_by_direct_absorption_percent": 3.0}, "ground_state": {"method": "r²SCAN", "program": "dft", "energy_above_hull_meV_per_atom": 0, "magnetic_order": "none"}, "notes_on_the_results": {"notes": ["Every transition is moved up by 0.70 eV, which makes the least direct gap 3.16 eV, as in HSE06. The band gap in HSE06 is 3.07 eV, and without phonons nothing is absorbed between the two.", "The transition across r²SCAN's least direct gap, at a point near k = (0.5, 0, 0.45), is weak: its Kane energy 2|p|²/m is 0.19 eV, as a mean over polarisations (0.00 along a, 0.30 along b and 0.29 along c). That is summed over the 2 transitions within about 0.03 eV of the lowest. The first transition at that point whose mean Kane energy is 1 eV or more lies 0.07 eV higher. But absorption is strong just above that gap, so the transition across the least direct gap doesn't describe the edge.", "The polarisations' onsets lie close together: their spread, from where one reaches 1 per μm to where all do, is 0.01 eV.", "Up to 10 eV, the mean ε₂, smoothed by 0.1 eV, has peaks of 5.3 at 4.4 eV, 5.7 at 6.0 eV and 4.9 at 7.1 eV.", "Sunlight (AM1.5G) offers 1.5 mA/cm² above the band gap of 3.07 eV, of which a film 500 nm thick on a mirror, with no reflection at its front, absorbs 1.2 by direct transitions. With only the radiative loss of a perfect absorber with that gap, a film's efficiency would be 3.0%."]}, "run_times": {"this_property": ["HSE06 single point with band energies (40 atoms, 18 k-points, bands at 7 k-points): 50 s on 32 vCPUs (AMD EPYC).", "r²SCAN single point with independent-particle optics (40 atoms, 36 k-points, 18-point k-mesh for the optics, 362 bands, k·p interpolation between the k-points): 89 s on 16 vCPUs (Intel Xeon).", "r²SCAN single point with independent-particle optics (40 atoms, 36 k-points, 1 k-point for the optics, 79 empty bands): 36 s on 16 vCPUs (Intel Xeon).", "Together these used 60 vCPU-minutes."]}}